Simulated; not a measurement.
{"formula": "TaFeRuGa", "space_group": "F-43m", "property": "Raman spectrum", "method": {"name": "harmonic modes at Γ, from force constants, Born charges and Raman tensors by perturbation theory in r²SCAN, with Placzek's formula for a powder's areas at 532 nm and 300 K, off resonance", "program": "The DFT code, with our own scripts for the modes, their symmetries and their areas", "known_error": "In our tests on 40 insulators, half of 110 measured Raman lines were met within 1.4%, and nine in ten within 7%."}, "notes": ["Strongest means of largest area. Widths aren't calculated, and a narrow line may stand taller.", "Stability away from Γ wasn't calculated.", "The values leave out spin–orbit coupling.", "The remaining notes are on the crystal's structure and ground state.", "r²SCAN puts the magnetic metals Cr, Fe and Co too low in energy beside many of their compounds, so one that has been made can seem unstable, most of all where that element is among its competing phases.", "In an intermetallic compound, boride, carbide or silicide of a transition metal, the gap in r²SCAN can be too wide as well as too narrow."], "caution": "Some of these results are doubtful; see the notes after them.", "structure": {"cell": {"a": 6.025}, "sites": [["Ta", "4a", 0, 0, 0], ["Fe", "4c", 0.25, 0.25, 0.25], ["Ru", "4d", 0.75, 0.75, 0.75], ["Ga", "4b", 0.5, 0.5, 0.5]], "relaxed_in": "r²SCAN", "starting_structure": "a calculated one from the Open Quantum Materials Database"}, "values": {"lines_allowed_by_symmetry": 3, "strongest_line_cm-1": null, "strongest_line_percent_of_area": null, "strongest_line_efficiency_1e-9_per_cm_per_sr": null, "total_efficiency_1e-9_per_cm_per_sr": null, "lines": [{"frequency_cm-1": 181, "symmetry": "T2", "area_percent_of_strongest": null, "kinetic_energy_and_motion": "Ta 53%, Ga 30%"}, {"frequency_cm-1": 222, "symmetry": "T2", "area_percent_of_strongest": null, "kinetic_energy_and_motion": "Ga 53%, Ru 27%, Fe 18%"}, {"frequency_cm-1": 272, "symmetry": "T2", "area_percent_of_strongest": null, "kinetic_energy_and_motion": "Fe 61%, Ru 39%"}], "optical_modes_by_where_symmetry_allows_them": {"Raman and infrared": "3T2"}, "mean_electronic_permittivity": 31.73}, "ground_state": {"method": "r²SCAN", "program": "dft", "energy_above_hull_meV_per_atom": 66, "magnetic_order": "none"}, "notes_on_the_results": {"notes": ["In r²SCAN the crystal has almost no gap, so any laser would be in resonance.", "In r²SCAN the least direct gap is only 0.34 eV, under our limit of 0.7 eV, below which a response of third order depends strongly on the gap, and may not be converged. So the lines' areas are unsettled, and nothing that rests on them counts as a value.", "By the unsettled areas, the line of largest area, at 272 cm⁻¹ and of symmetry T2, has an efficiency of 15890 × 10⁻⁹ per cm and steradian, and 98% of the area of all the transverse lines. Together, they have 16184 × 10⁻⁹ per cm and steradian.", "With a least direct gap of only 0.34 eV in r²SCAN, the Raman strengths are rough, and in our test a gap of 1.2 eV gave ZnO the wrong strongest line. They grow fast as a gap narrows, so any error in the gap shows in them, and a laser of 2.33 eV that is near the real gap, or above it, gives other strengths, by resonance.", "Polar modes are given at their transverse frequencies, with only the Raman area that is scattered within about 15 cm⁻¹ of those. Their longitudinal and oblique waves scatter at other frequencies, up to 286 cm⁻¹, and are left out of the lines, the total and the shares."]}, "run_times": {"this_property": ["r²SCAN DFPT Γ-point phonons, permittivity and Born charges with their ground state (4 atoms, 9×9×9 k-mesh, 14×14×14 k-mesh for the density and further k-points of its own for the field's response): 51 s on 4 vCPUs (AMD EPYC).", "r²SCAN DFPT Raman tensors and χ⁽²⁾ with their ground state (4 atoms, 6×6×6 k-mesh, 13×13×13 k-mesh for the density and further k-points of its own for the field's response): 43 s on 16 vCPUs (AMD EPYC).", "Together these used 15 vCPU-minutes."]}}